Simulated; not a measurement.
{"formula": "MgGaCrS4", "space_group": "Imma", "property": "effective masses", "method": {"name": "r²SCAN without spin–orbit coupling or phonons, as the bare bands' conductivity masses, averaged over each edge's carriers at 300 K", "program": "The DFT code and BoltzTraP2 26.3.1", "known_error": "We have no test on magnets, whose masses depend strongly on the functional."}, "notes": ["A carrier's mass is the harmonic mean over directions.", "The distance to the next band is the least at one k-point, among the states within 0.1 eV of the edge.", "The moments are held in their order, which a real crystal may have lost at 300 K. Another order, even of nearly the same energy, can halve or double a heavy mass.", "The remaining notes are on the crystal's structure and ground state.", "r²SCAN can choose the wrong magnetic order, or give one to a crystal that really has none."], "caution": "The crystal's structure or ground state is in some doubt; see the notes after the results.", "values": {"electron_mass_mₑ": 0.44, "electron_masses_by_direction_mₑ": {"along c": 0.38, "along b": 0.45, "along a": 0.52}, "electron_density_of_states_mass_mₑ": 0.44, "effective_density_of_conduction_states_at_300_K_per_cm3": 7.3e+18, "distance_to_the_next_conduction_band_of_its_spin_eV": 0.24, "hole_mass_mₑ": 1.2, "hole_masses_by_direction_mₑ": {"along a": 0.43, "along c": 7.1, "along b": 7.2}, "hole_density_of_states_mass_mₑ": 2.2, "effective_density_of_valence_states_at_300_K_per_cm3": 8e+19, "distance_to_the_next_valence_band_of_its_spin_eV": 0.0}, "structure": {"cell": {"a": 7.219, "b": 7.23, "c": 10.283}, "sites": [["Mg", "4e", 0, 0.25, 0.6262], ["Ga", "4c", 0.25, 0.25, 0.25], ["Cr", "4a", 0, 0, 0], ["S", "8h", 0, 0.0209, 0.2353], ["S", "8i", 0.2248, 0.25, 0.0103]], "relaxed_in": "r²SCAN", "starting_structure": "a calculated one from the Alexandria database"}, "ground_state": {"method": "r²SCAN", "program": "dft", "energy_above_hull_meV_per_atom": 60, "magnetic_order": "antiferromagnetic"}, "notes_on_the_results": {"notes": ["The magnetic cell is twice as large as the crystal's primitive cell. That folds the bands, so the next band can be the same one, brought from another wavevector.", "The remaining notes are on the crystal's structure and ground state.", "Without a U, the gap in r²SCAN of a compound with moments on an open d shell can be several times too narrow."]}, "run_times": {"this_property": ["r²SCAN single point with band energies, 6 runs (28 atoms, 72 k-points, spin-polarised): from 27 s (bands at 26 k-points) to 2.1 min (bands at 320 k-points) on 16 vCPUs (AMD EPYC), summing to 8.1 min.", "BoltzTraP2, band interpolation and Boltzmann transport (28 atoms, 22 bands, 633 irreducible k-points): 11 s on 4 vCPUs (Intel Xeon).", "Together these used 2.2 vCPU-hours."]}}